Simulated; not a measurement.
{"reaction": "[In(NH2)]2 → 2 In(NH2)", "what": "Splitting the dimer of amidoindium, in the gas", "ligands": {"NH2": "amido"}, "about": "Each species is calculated as one uncharged molecule in vacuum, in its lowest form found, whatever its form in a real solid, liquid or vapour. Molecules are chosen to fill series, and some have never been made.", "series": ["Splitting the dimer of M(NH2), in the gas", "Splitting the dimer of InZ, in the gas"], "method": {"program": "The DFT code, in Gaussian basis sets, with all electrons and scalar relativity (X2C).", "structures": "Shapes, conformers and spins were searched with the learned potential OrbMol-v2. The lowest few of each spin were then relaxed in PBE0-D3(BJ), which also gave the harmonic vibrations. That used x2c-TZVPPall on C and H, and the energies' basis on other atoms.", "energies": "Single points on those structures, each with a search for lower electronic states, in x2c-TZVPPall (quadruple zeta from K on) with added diffuse functions, and with no counterpoise correction. Open shells are unrestricted, and so is a singlet where that lowers it. Each species has the spin that is lowest in ωB97M-V, which is the main method. ωB97M(2) is a double hybrid.", "CCSD(T)": "On restricted Hartree–Fock orbitals, in x2c-TZVPPall, plus MP2's change on going to x2c-QZVPPall with added diffuse functions. Hf to Hg instead have cc-pwCVTZ-PP and cc-pwCVQZ-PP, with core potentials. The valence is correlated, with any shells just under it, and the rest is frozen. It isn't extrapolated to a complete basis.", "thermal_terms": "An ideal gas at 1 bar, of rigid rotors with PBE0-D3(BJ)'s unscaled harmonic vibrations. The entropy of modes under about 100 cm⁻¹ is damped by Grimme's formula. Only one conformer counts, so entropies and free energies of floppy molecules are rough. All the methods share these terms, and the spin–orbit shift.", "charges_and_bond_orders": "Intrinsic charges and spin populations come from the DFT code's own form of intrinsic atomic orbitals, and bond orders are Wiberg–Mayer indices in similar orbitals.", "spin_orbit_coupling": "Its shift is that of self-consistent two-component PBE0, in a triple-zeta basis with spin–orbit core potentials on heavy atoms. A light degenerate radical has its first-order lowering instead, and a free F, Cl or Br atom has its hydride's shift plus that lowering (an atom's from the DFT code's built-in PBE atom)."}, "check_against_measurements": "This reaction counts as unchecked, as the check had too few cases like it. On 20 measured enthalpies of splitting dimers (halides of Li, Na, K, Al, Ga, In, Sn and Fe, and Al2Me6), ωB97M-V is off by a mean of 5 kJ/mol (3.1%), and passes the marks that were set beforehand.", "check_of_the_search": "Of 139 random reactions that were searched again, with 2.5 times the effort and other random starts, 0 of 263 species and 2 of 32 saddles came out over 4 kJ/mol lower. The largest fall in a barrier was 41 kJ/mol (13%). The reaction enthalpies moved by a mean of 0.1 kJ/mol (0.04%). That leaves out 1 whose repeat hadn't ended.", "products_less_reactants": {"enthalpy_at_298_K_kJ_per_mol": {"ωB97M-V": 116.3, "PBE0-D3(BJ)": 119.0, "r²SCAN-D4": 125.9, "ωB97M(2)": 118.7, "CCSD(T)": 118.8}, "agreement": "The 5 values agree on its sign. They span 10 kJ/mol, or 8% of ωB97M-V's.", "its_parts_kJ_per_mol": {"ωB97M-V electronic energy": 125.1, "spin–orbit shift": -0.2, "PBE0-D3(BJ) zero-point energy": -12.2, "heating to 298 K": 3.7}, "PBE0-D3(BJ)_entropy_at_298_K_J_per_mol_K": 165, "ωB97M-V_Gibbs_energy_at_1_bar_kJ_per_mol": {"298 K": 67, "500 K": 33, "700 K": 0}, "D3(BJ)_dispersion's_part_of_PBE0's_value_kJ_per_mol": 9.4}, "ceilings_on_the_rate": {"method": "A rough ceiling, as no path was searched: the equilibrium constant, times the rate at which the two products would rejoin if every collision of hard spheres 5 Å across did so, and at most kT/h. A barrier to rejoining, a change of spin or the need to line up makes the real rate lower, perhaps by powers of ten. It's the forward rate alone, in the high-pressure limit, so a small molecule at a reactor's pressure can be far slower, and a surface far faster. The rates aren't checked against measurements, and an error of 10 kJ/mol changes one 8-fold at 300 °C. The methods share their entropies, whose error can be tenfold too, and isn't in the spread.", "200 °C": {"log10_of_the_rate_per_s": {"ωB97M-V": 5.2, "PBE0-D3(BJ)": 4.9, "r²SCAN-D4": 4.2, "ωB97M(2)": 5.0, "CCSD(T)": 4.9}, "spread_across_methods_in_powers_of_ten": 1.1, "in_ωB97M-V": {"set_by": "the products' parting", "ΔH_kJ_per_mol": 115, "log10_of_the_prefactor_of_exp(−ΔH/RT)_per_s": 17.9}}, "300 °C": {"log10_of_the_rate_per_s": {"ωB97M-V": 7.4, "PBE0-D3(BJ)": 7.2, "r²SCAN-D4": 6.6, "ωB97M(2)": 7.2, "CCSD(T)": 7.2}, "spread_across_methods_in_powers_of_ten": 0.9, "in_ωB97M-V": {"set_by": "the products' parting", "ΔH_kJ_per_mol": 114, "log10_of_the_prefactor_of_exp(−ΔH/RT)_per_s": 17.8}}, "400 °C": {"log10_of_the_rate_per_s": {"ωB97M-V": 9.0, "PBE0-D3(BJ)": 8.7, "r²SCAN-D4": 8.2, "ωB97M(2)": 8.8, "CCSD(T)": 8.8}, "spread_across_methods_in_powers_of_ten": 0.7, "in_ωB97M-V": {"set_by": "the products' parting", "ΔH_kJ_per_mol": 113, "log10_of_the_prefactor_of_exp(−ΔH/RT)_per_s": 17.7}}}, "species": [{"species": "[In(NH2)]2", "name": "amidoindium dimer", "formula": "H4In2N2", "spin": "singlet", "starts_relaxed": {"by the learned potential": 48, "by DFT, until clearly higher": 4}, "in_PBE0-D3(BJ)": {"bonds_to_the_centre": [{"ligand": "NH2", "count": 2, "binds": "bridging", "distances_Å": {"In–N": [2.322, 2.325]}, "sum_of_those_bonds'_orders": 1.09, "ligand's_intrinsic_charge_e": -0.37}], "angles_degrees": {"N–In–N": [74]}, "distance_between_the_centres_Å": 3.534, "bond_order_between_the_centres": 0.11, "centre's_charge_e": {"intrinsic": 0.37, "Bader": 0.61}, "dipole_moment_D": 1.37, "highest_filled_level_eV": -5.11, "orbital_gap_eV": 3.62, "zero_point_energy_kJ_per_mol": 131.4, "entropy_at_298_K_J_per_mol_K": 358, "strongest_harmonic_infrared_bands_[cm⁻¹,km/mol]": [[322, 198], [357, 40], [706, 108], [1536, 32], [1558, 32]], "atoms_Å": "In 0.000 0.000 0.000; N -2.183 0.528 0.604; H -2.256 1.544 0.609; H -2.525 0.245 1.517; In -3.281 -0.249 -1.288; N -1.151 0.364 -1.984; H -1.161 1.369 -2.157; H -0.783 -0.036 -2.842"}}, {"species": "In(NH2)", "name": "amidoindium", "formula": "H2InN", "spin": "singlet", "spins_tried": ["singlet", "triplet"], "starts_relaxed": {"by the learned potential": 22, "by DFT, until clearly higher": 6}, "in_PBE0-D3(BJ)": {"bonds_to_the_centre": [{"ligand": "NH2", "count": 1, "distances_Å": {"In–N": 2.075}, "bond_order": 1.01, "relaxed_force_constant_N_per_m": 231, "ligand's_intrinsic_charge_e": -0.44}], "centre's_charge_e": {"intrinsic": 0.44, "Bader": 0.62}, "dipole_moment_D": 0.14, "highest_filled_level_eV": -6.47, "orbital_gap_eV": 5.05, "zero_point_energy_kJ_per_mol": 59.6, "entropy_at_298_K_J_per_mol_K": 262, "strongest_harmonic_infrared_bands_[cm⁻¹,km/mol]": [[247, 192], [528, 131], [1530, 7], [3545, 1], [3652, 6]], "atoms_Å": "In 0.000 0.000 0.000; N -0.560 0.983 -1.740; H -0.263 0.742 -2.675; H -1.177 1.782 -1.796"}}], "notes_on_the_results": {"remarks": ["The dimer is bridged by 2 NH2."]}, "run_times": ["search over shapes, conformers and spins, with the learned potential OrbMol-v2, 2 runs (4 to 8 atoms): 13 to 41 s each on 4 vCPUs (AMD EPYC).", "PBE0-D3(BJ) relaxations and vibrations, in the DFT code, 2 runs (4 to 8 atoms): 157 to 424 s each on 4 vCPUs (AMD EPYC).", "single points in four functionals, with PBE0's charges and bond orders, in the DFT code, 2 runs (4 to 8 atoms): 41 to 137 s each on 4 vCPUs (AMD EPYC).", "PBE0 single points without and with spin–orbit coupling, in the DFT code, 2 runs (4 to 8 atoms): 5 to 9 s each on 4 vCPUs (AMD EPYC).", "CCSD(T) in a triple-zeta basis, and MP2 in a quadruple-zeta one, in the DFT code (8 atoms): 28 s on 16 vCPUs (AMD EPYC).", "CCSD(T) in a triple-zeta basis, and MP2 in a quadruple-zeta one, in the DFT code (4 atoms): 11 s on 4 vCPUs (AMD EPYC)."]}